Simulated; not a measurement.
{"formula": "Hg3PaTe2Cl6", "space_group": "P2_1/c", "property": "Bader charges", "method": {"name": "r²SCAN+rVV10, with Bader's analysis of the density", "program": "our DFT code", "known_error": "In our tests on over 100 crystals, our DFT code's and VASP's mean charges of an element differed by 0.01 e in the median, and by about 0.3 e at most, in perchlorates, where our DFT code's match a calculation with all the electrons."}, "notes": ["A Bader charge is not an oxidation state: in a salt it's usually smaller, and in an alloy it also counts how the atoms share the space.", "Our own script averages the atoms' charges, and gives any maximum of the density on a bond between two like atoms of a non-metal or metalloid to those atoms.", "The values leave out spin–orbit coupling.", "The remaining notes are on the crystal's structure and ground state.", "Few compounds of Pa have been made, so a missing competing phase is likelier than usual.", "A partly filled 5f shell has several states in r²SCAN, and a calculation can end in one that is up to 0.1 eV per atom above the lowest, with another gap and another ranking of the magnetic orders.", "r²SCAN puts the filled 5f levels of protactinium too high and the empty ones too low, so the real gap may be much wider than r²SCAN's, as it was by 1.5 to 2 eV in our tests of three dioxides.", "With spin–orbit coupling a gap in r²SCAN+rVV10 is usually too narrow, so it needn't be nearer the real one than the gap without.", "r²SCAN+rVV10 can choose the wrong magnetic order, or give one to a crystal that really has none."], "caution": "The crystal's structure or ground state is in some doubt; see the notes after the results.", "structure": {"cell": {"a": 6.813, "b": 7.898, "c": 13.684, "beta": 91.76}, "sites": [["Hg", "2a", 0, 0, 0], ["Hg", "4e", -0.0016, 0.2055, 0.7375], ["Pa", "2d", 0.5, 0, 0.5], ["Te", "4e", 0.2072, 0.0328, 0.1699], ["Cl", "4e", 0.1763, 0.1588, 0.4396], ["Cl", "4e", 0.3358, 0.552, 0.1704], ["Cl", "4e", 0.3468, 0.7836, 0.9275]], "relaxed_in": "r²SCAN+rVV10", "starting_structure": "a guess, made by putting other elements into another crystal's structure, and relaxing or resizing it with learned potentials"}, "values": {"mean_charges_e": {"Hg": 0.38, "Pa": 2.49, "Te": 0.21, "Cl": -0.67}, "mean_basin_volumes_Å3": {"Hg": 26.7, "Pa": 19.6, "Te": 35.4, "Cl": 32.1}}, "ground_state": {"method": "r²SCAN+rVV10", "program": "our DFT code", "energy_above_hull_meV_per_atom": 0, "magnetic_order": "ferromagnetic", "kind_of_order_is_decided_in_this_method": false}, "notes_on_the_results": {"notes": ["The remaining notes are on the crystal's structure and ground state.", "The crystal's relaxation moved far from the starting structure.", "The ground state's moments on protactinium are the spins alone, without the orbital moments that spin–orbit coupling brings. The real moments on protactinium, and their order, may be quite different, or they may vanish.", "The magnetic order is undecided, since the lowest states are too close to rank with confidence.", "The ground state's band edges weren't searched for again with spin–orbit coupling, so its gap with that may be too wide."]}, "run_times": {"this_property": ["Our DFT code, r²SCAN+rVV10 single point with Bader charges (24 atoms, 48 k-points, spin-polarised): 62 s on 16 vCPUs (AMD EPYC)."]}}